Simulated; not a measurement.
{"formula": "Ir2B3", "space_group": "P6_3/mmc", "property": "electric field gradients and quadrupole couplings", "method": {"name": "r²SCAN", "program": "dft", "known_error": "These runs use's own PAW data, which differ from the ground state's."}, "notes": ["The gradients are for atoms at rest. Vzz is the tensor's principal value of largest size. A coupling is the size of eQVzz/h, for the isotope's tabulated quadrupole moment Q (Stone, IAEA, INDC(NDS)-0833, 2021). A site's number counts its element's sites in the structure's order.", "Spin–orbit coupling is left out, which can move the gradients at and beside Ir. In our tests it moved some heavy elements' by next to nothing, and Bi's in Bi₂Se₃ by over half."], "values": {"sites": {"Ir": {"Vzz_1e21_V_per_m2": -41.2, "asymmetry": 0.0, "Vzz_axis": "along c (towards a neighbouring B)", "isotope": "191Ir", "quadrupole_coupling_size_MHz": 814, "highest_NQR_line_MHz": 407}, "B1": {"Vzz_1e21_V_per_m2": 0.77, "asymmetry": 0.0, "isotope": "11B", "quadrupole_coupling_size_MHz": 0.758, "highest_NQR_line_MHz": 0.379}, "B2": {"Vzz_1e21_V_per_m2": -0.67, "asymmetry": 0.0, "isotope": "11B", "quadrupole_coupling_size_MHz": 0.656, "highest_NQR_line_MHz": 0.328}}}, "structure": {"cell": {"a": 3.111, "c": 12.115}, "sites": [["Ir", "4f", "1/3", "2/3", 0.6389], ["B", "2c", "1/3", "2/3", 0.25], ["B", "4f", "1/3", "2/3", 0.0392]], "relaxed_in": "r²SCAN", "starting_structure": "a calculated one from the Alexandria database"}, "ground_state": {"method": "r²SCAN", "program": "dft", "energy_above_hull_meV_per_atom": 64, "magnetic_order": "none"}, "notes_on_the_results": {"notes": ["By Löwdin's projections in the DFT code, Ir's d orbitals hold 7.73 electrons, and dxy + dx²−y² − (dxz + dyz)/2 − dz² is +0.18, with z along the axis of Vzz. These counts move charge from anions to cations, so they compare only between sites with like neighbours, and to about 0.03 electron. A positive imbalance makes Vzz more positive, but uneven p orbitals, which aren't counted, often outweigh it.", "The gradient at Ir is less sure than the known error says.", "At B1 and B2, a coarser mesh of k-points may change the gradient by up to a quarter, or by 0.04 × 10²¹ V/m² where it is small."]}, "run_times": {"this_property": ["r²SCAN single point with electric field gradients (10 atoms, 4,732 k-points): 38 s on 4 vCPUs (Intel Xeon).", "r²SCAN single point with electric field gradients on a coarser k-mesh as a check (10 atoms, 2,400 k-points): 19 s on 4 vCPUs (Intel Xeon).", "r²SCAN single point (10 atoms, 1,024 k-points): 11 s on 4 vCPUs (AMD EPYC).", "Together these used 4.5 vCPU-minutes."]}}